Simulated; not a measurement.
{"formula": "V3O6(AsO4)", "space_group": "P-4m2", "property": "Raman spectrum", "method": {"name": "harmonic modes at Γ, from force constants by displacements in r²SCAN+rVV10, and Born charges and Raman tensors by perturbation theory in r²SCAN, with Placzek's formula for a powder's areas at 532 nm and 300 K, off resonance", "program": "The DFT code, with our own scripts for the modes, their symmetries and their areas", "known_error": "In our tests on 40 insulators, half of 110 measured Raman lines were met within 1.4%, and nine in ten within 7%; none of those crystals had an imaginary mode at Γ."}, "notes": ["Strongest means of largest area. Widths aren't calculated, and a narrow line may stand taller.", "Only a few kinds of bond are examined in naming a mode's motion, so it may also stretch others.", "Stability away from Γ wasn't calculated.", "The remaining notes are on the crystal's structure and ground state.", "The gap in r²SCAN+rVV10 is typically 20 to 30% too narrow, by our tests."], "caution": "Some of these results are doubtful; see the notes after them.", "values": {"lines_allowed_by_symmetry": 26, "strongest_line_cm-1": null, "strongest_line_percent_of_area": null, "strongest_line_efficiency_1e-9_per_cm_per_sr": null, "total_efficiency_1e-9_per_cm_per_sr": null, "lines": [{"frequency_cm-1": 94, "symmetry": "E", "area_percent_of_strongest": null, "kinetic_energy_and_motion": "V 51%, O 40%"}, {"frequency_cm-1": 103, "symmetry": "B2", "area_percent_of_strongest": null, "kinetic_energy_and_motion": "O 40%, As 32%, V 28%"}, {"frequency_cm-1": 161, "symmetry": "E", "area_percent_of_strongest": null, "kinetic_energy_and_motion": "O 77%, V 17%"}, {"frequency_cm-1": 176, "symmetry": "E", "area_percent_of_strongest": null, "kinetic_energy_and_motion": "O 60%, V 20%, As 20%"}, {"frequency_cm-1": 186, "symmetry": "A1", "area_percent_of_strongest": null, "kinetic_energy_and_motion": "V 68%, O 32%"}, {"frequency_cm-1": 238, "symmetry": "B2", "area_percent_of_strongest": null, "kinetic_energy_and_motion": "V 61%, O 22%, As 17%"}, {"frequency_cm-1": 251, "symmetry": "E", "area_percent_of_strongest": null, "kinetic_energy_and_motion": "O 85%"}, {"frequency_cm-1": 266, "symmetry": "B1", "area_percent_of_strongest": null, "kinetic_energy_and_motion": "O 100%"}, {"frequency_cm-1": 285, "symmetry": "E", "area_percent_of_strongest": null, "kinetic_energy_and_motion": "O 77%, V 23%"}, {"frequency_cm-1": 345, "symmetry": "E", "area_percent_of_strongest": null, "kinetic_energy_and_motion": "O 71%, V 29%"}, {"frequency_cm-1": 393, "symmetry": "E", "area_percent_of_strongest": null, "kinetic_energy_and_motion": "O 92%"}, {"frequency_cm-1": 413, "symmetry": "B1", "area_percent_of_strongest": null, "kinetic_energy_and_motion": "O 100%"}, {"frequency_cm-1": 422, "symmetry": "E", "area_percent_of_strongest": null, "kinetic_energy_and_motion": "O 83%, V 16%; stretches V–O"}, {"frequency_cm-1": 459, "symmetry": "B2", "area_percent_of_strongest": null, "kinetic_energy_and_motion": "O 88%; stretches V–O"}, {"frequency_cm-1": 460, "symmetry": "A1", "area_percent_of_strongest": null, "kinetic_energy_and_motion": "O 100%"}, {"frequency_cm-1": 466, "symmetry": "E", "area_percent_of_strongest": null, "kinetic_energy_and_motion": "V 44%, O 38%, As 19%; stretches V–O"}, {"frequency_cm-1": 517, "symmetry": "A1", "area_percent_of_strongest": null, "kinetic_energy_and_motion": "O 92%"}, {"frequency_cm-1": 538, "symmetry": "B2", "area_percent_of_strongest": null, "kinetic_energy_and_motion": "O 77%"}, {"frequency_cm-1": 695, "symmetry": "B2", "area_percent_of_strongest": null, "kinetic_energy_and_motion": "O 70%, V 23%; stretches V–O"}, {"frequency_cm-1": 746, "symmetry": "E", "area_percent_of_strongest": null, "kinetic_energy_and_motion": "O 55%, V 45%; stretches V–O"}, {"frequency_cm-1": 768, "symmetry": "E", "area_percent_of_strongest": null, "kinetic_energy_and_motion": "O 82%, As 18%; stretches As–O"}, {"frequency_cm-1": 882, "symmetry": "A1", "area_percent_of_strongest": null, "kinetic_energy_and_motion": "O 100%; stretches V–O and As–O"}, {"frequency_cm-1": 932, "symmetry": "A1", "area_percent_of_strongest": null, "kinetic_energy_and_motion": "O 99%; stretches V–O"}, {"frequency_cm-1": 938, "symmetry": "B2", "area_percent_of_strongest": null, "kinetic_energy_and_motion": "O 84%; stretches V–O"}, {"frequency_cm-1": 1011, "symmetry": "A1", "area_percent_of_strongest": null, "kinetic_energy_and_motion": "O 77%, V 23%; stretches V–O"}, {"frequency_cm-1": 1014, "symmetry": "B2", "area_percent_of_strongest": null, "kinetic_energy_and_motion": "O 78%, V 22%; stretches V–O"}], "optical_modes_by_where_symmetry_allows_them": {"Raman": "6A1 + 2B1", "Raman and infrared": "7B2 + 11E", "neither Raman nor infrared": "2A2"}, "mean_electronic_permittivity": 4.92}, "structure": {"cell": {"a": 6.43, "c": 4.169}, "sites": [["V", "1a", 0, 0, 0], ["V", "2g", 0, 0.5, 0.1358], ["As", "1b", 0.5, 0.5, 0], ["O", "2g", 0, 0.5, 0.7573], ["O", "4j", 0.2169, 0, 0.7646], ["O", "4k", 0.2869, 0.5, 0.2358]], "relaxed_in": "r²SCAN+rVV10", "starting_structure": "a calculated one, made by putting other elements into a structure from the Materials Project or the Crystallography Open Database and relaxing it with the learned potential PET-OMat"}, "ground_state": {"method": "r²SCAN+rVV10", "program": "dft", "energy_above_hull_meV_per_atom": 22, "magnetic_order": "none"}, "notes_on_the_results": {"notes": ["By the unsettled areas, the line of largest area, at 695 cm⁻¹ and of symmetry B2, has an efficiency of 1004 × 10⁻⁹ per cm and steradian, and 27% of the area of all the transverse lines. Together, they have 3775 × 10⁻⁹ per cm and steradian.", "The line at 1011 cm⁻¹ is 88% as strong as the strongest, so a small error could make them change places.", "No strongest line or area counts as a value, since the structure is unstable as calculated.", "In the vibration at 695 cm⁻¹, with the largest move of an atom taken as 0.1 Å, the first-order changes of length include −0.15 to +0.15 Å for V–O (1.58 to 1.89 Å long, and changing most at 1.71) and −0.12 to +0.12 Å for As–O (1.69 Å long).", "For the three strongest lines by the unsettled areas, the sites with at least 15% of the kinetic energy are: O3 (36%), O2 (34%) and V1 (23%) in the B2 line at 695 cm⁻¹; O1 (77%) and V2 (23%) in the A1 line at 1011 cm⁻¹; O3 (50%) and O2 (38%) in the B2 line at 459 cm⁻¹. An element's sites are numbered in the structure's order.", "With a least direct gap of only 1.85 eV in r²SCAN+rVV10, the Raman strengths are rough, and in our test a gap of 1.2 eV gave ZnO the wrong strongest line. They grow fast as a gap narrows, so any error in the gap shows in them, and a laser of 2.33 eV that is near the real gap, or above it, gives other strengths, by resonance.", "An imaginary frequency means that in r²SCAN+rVV10 the crystal would distort along that vibration. Moving the atoms along the vibration at 66i cm⁻¹ would lower the space group to P-4.", "Polar modes are given at their transverse frequencies, with only the Raman area that is scattered within about 15 cm⁻¹ of those. Their longitudinal and oblique waves scatter at other frequencies, up to 1062 cm⁻¹, and are left out of the lines, the total and the shares.", "An imaginary mode, A2 at 66i cm⁻¹, isn't Raman-active, and so isn't among the lines."]}, "run_times": {"this_property": ["r²SCAN+rVV10 finite-difference Γ-point phonons with their ground state (14 atoms, 90 k-points): 39 s on 16 vCPUs (AMD EPYC).", "r²SCAN DFPT permittivity and Born charges with their ground state (14 atoms, 90 k-points, further k-points of its own for the field's response): 14 s on 16 vCPUs (AMD EPYC).", "r²SCAN DFPT Raman tensors and χ⁽²⁾ with their ground state (14 atoms, 96 k-points, further k-points of its own for the field's response): 50 s on 16 vCPUs (AMD EPYC).", "Together these used 27 vCPU-minutes."]}}